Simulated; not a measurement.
{"formula": "Hf2Pt2AlSb", "space_group": "I-42d", "property": "piezoelectric response", "method": {"name": "r²SCAN, from the Berry phases and stresses of strained cells, the Born charges and the vibrations at Γ, at 0 K", "program": "dft", "known_error": "In our tests of r²SCAN on three crystals like wurtzite, d₃₃ was 2 to 20% from the measured one, and a soft crystal's coefficients, or those whose electrons' and atoms' parts largely cancel, can be much further off."}, "notes": ["The coefficients are the independent ones of one domain, in Voigt's notation, with x along a and y in the plane of a and b. e is for a held strain, and d for a free crystal. Both change sign in the inverted crystal.", "The values leave out spin–orbit coupling.", "The remaining notes are on the crystal's structure and ground state.", "In an intermetallic compound, boride, carbide or silicide of a transition metal, the gap in r²SCAN can be too wide as well as too narrow.", "With spin–orbit coupling a gap in r²SCAN is usually too narrow, so it needn't be nearer the real one than the gap without."], "structure": {"cell": {"a": 6.266, "c": 12.53}, "sites": [["Hf", "8c", 0, 0, 0.2455], ["Pt", "8d", 0.2393, 0.25, 0.125], ["Al", "4a", 0, 0, 0], ["Sb", "4b", 0, 0, 0.5]], "relaxed_in": "r²SCAN", "starting_structure": "a calculated one from the Open Quantum Materials Database"}, "values": {"largest_longitudinal_e_C_per_m2": 0.24, "largest_longitudinal_d_pC_per_N": 1.5, "largest_shear_d_pC_per_N": 2.8, "size_of_hydrostatic_d_pC_per_N": 0.0, "largest_longitudinal_g_mV_m_per_N": 8.8, "largest_thickness_coupling_k2_percent": 0.1, "largest_shear_thickness_coupling_k2_percent": 0.4, "largest_clamped_film_e31f_C_per_m2": 0.23, "largest_harvesting_figure_GPa": 0.32, "e_C_per_m2": {"e14": -0.23, "e36": -0.18}, "d_pC_per_N": {"d14": -2.8, "d36": -2.2}, "elastic_constants_GPa": {"C11": 231, "C12": 114, "C13": 112, "C33": 228, "C44": 80.9, "C66": 80.1}}, "ground_state": {"method": "r²SCAN", "program": "dft", "energy_above_hull_meV_per_atom": 0, "magnetic_order": "none"}, "notes_on_the_results": {"notes": ["The longitudinal e is largest in size along (x, y, z) = (0.58, 0.58, 0.58), at −0.24 C/m². Of that, +0.14 comes from the electrons with the atoms held, and −0.38 from the atoms' shifts, to which the vibration at 166 cm⁻¹ (52% Hf and 45% Pt, by kinetic energy) gives −0.40.", "A plate's most nearly longitudinal thickness vibration has a coupling k² of up to 0.1%, with the plate's normal along (x, y, z) = (0.58, 0.58, 0.58). Along it, the static permittivity with the cell held is 19.3, and the stiffness against stretching is 259 GPa. A shear thickness vibration's k² is up to 0.4%, with the normal along the lattice's [110]. Its motion is along (x, y, z) = (0.00, 0.00, 1.00), with an e of 0.23 C/m² in size and a stiffness at zero field of 80.9 GPa. The static permittivity along that normal is 19.1.", "In a film that its substrate holds in the plane, the transverse coefficient e₃₁,f, which is the charge on its faces for a stretch in the plane, is up to 0.23 C/m² in size, with the film's normal along (x, y, z) = (0.49, 0.71, 0.51). With that normal, e₃₁,f is +0.23 C/m² for a stretch along (x, y, z) = (−0.65, −0.09, 0.75), against +0.15 for one across that. Of the +0.23, −0.12 comes from the electrons with the atoms held, and +0.35 from the atoms' shifts, to which the vibration at 166 cm⁻¹ (52% Hf and 45% Pt, by kinetic energy) gives +0.50. The harvesting figure e₃₁,f²/ε is up to 0.32 GPa, with the normal along (x, y, z) = (0.49, 0.71, 0.51), where the film's relative permittivity is 19.3.", "In size, the largest longitudinal d is 1.5 pC/N, along (x, y, z) = (0.58, 0.58, 0.58). The largest voltage coefficient g of a plate with electrodes on its faces, which is d over the free crystal's permittivity, both along its normal, is 8.8 mV m/N, along (x, y, z) = (0.58, 0.58, 0.58). The largest shear coefficient of any cut is 2.8 pC/N in size, with the field along a, and the shear in the plane normal to the field. The crystal isn't polar, so an equal pressure on all sides gives no polarisation."]}, "run_times": {"this_property": ["r²SCAN DFPT Γ-point phonons, permittivity and Born charges with their ground state (12 atoms, 5×5×5 k-mesh, further k-points of its own for the field's response): 93 s on 16 vCPUs (AMD EPYC).", "r²SCAN single point with Berry-phase polarisation, 3 runs (12 atoms, 6×6×6 k-mesh): 34 to 51 s each on 4 vCPUs (AMD EPYC), summing to 2.2 min.", "r²SCAN single point with Berry-phase polarisation, 2 runs (12 atoms, 6×6×6 k-mesh): 20 to 21 s each on 16 vCPUs (AMD EPYC).", "Together these used 45 vCPU-minutes."]}}